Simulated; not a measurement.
{"material": "amorphous SiO₂/largely crystalline HfO₂ with an oxide layer of 50% Dy and 50% Ra, at 3.6×10¹⁴ cations/cm²", "family": "thinner and thicker dipole layers between amorphous silica and largely crystalline hafnia", "design": {"dopant": "Ra", "codopant": "Dy", "share": 50, "cations": 4}, "added_cations_1e14_per_cm2": {"Dy": 1.81, "Ra": 1.81}, "method": "Learned potentials made this structure. NEP89 quenched the two films, and PET-MAD relaxed them, and then, with every mass set to 25 u, melted the middle of the stack at 5000 K, held it at 3200 K for 4.5 ps, cooled it to 1400 K in 9 ps and then to 100 K, and relaxed it. r²SCAN in our DFT code at 500 eV (PAW, Γ point, dipole correction) then relaxed it for up to 12 steps, towards 0.12 eV/Å. Atoms tagged 0 stayed where the potentials put them, and those tagged 2 moved as one body. The undoped stacks' and crystalline oxides' values were calculated beforehand in our DFT code, with the same PAW files. A threshold shift is the vacuum step of a blank, which is the same stack with a layer of HfO₂, less this stack's. The learned potential is poor for open 4f shells, so it melted Y in place of Dy, and only the DFT relaxation tells the two apart. There Dy is trivalent, with its 4f electrons held in the core, so their levels are left out of the gap. The blank's layer has as many cations as this one. What HSE06 adds to the blank is taken from a blank with eight. No cell was tested for whether bonds still join the silica to the hafnia.", "check_against_measurements": "At this dose the method failed its check. With La, Al and Y, mean shifts from the blank were 0.165 V off, where predicting no shift gives 0.166, though the three came out in the measured order. From the stack with no layer, which wasn't the check's zero, they were 0.05 V off. The measured values were interpolated or scaled from other doses, and the other elements and quantities are unchecked at this one. Measured with Dy alone, in other stacks: about −0.25 V from a 1 nm cap, of which an unknown share reached the interface (Van Elshocht et al., Journal of Vacuum Science and Technology B 27, 209, 2009). No measured shift was compared for Ra.", "limits": "There is no silicon channel, gate metal or fixed charge, and the layer was put at the interface by hand. The potentials have no explicit long-range electrostatics. PET-MAD's energies favour large dipoles more than r²SCAN's do, so it probably exaggerates differences between layers. The slab's free faces can set its gap. The melt's height is fixed by an assumed volume for each oxide, which the added thickness mostly repeats.", "note": "This is one small glass. Its step scatters from glass to glass by 0.6 to 1.2 V, depending on the layer, so only the mean of many is a prediction. A state's shares are as our DFT code divides it among the atoms, and another division would give other shares.", "caution": "Some of these results are doubtful; see the notes after them.", "zero_of_the_shifts": "The blank only adds HfO₂ to HfO₂, which should shift nothing, yet its vacuum step lies 0.21 ± 0.05 V from that of the stack with no layer, for an unknown cause. So the zero of these shifts is unsure by about that much, and those from the blank were mostly more negative than the measured ones.", "threshold_shift_of_all_cells_V": {"mean": -0.518, "standard_error": 0.079, "cells": 128, "mean_from_the_stack_with_no_layer": -0.305}, "r2SCAN": {"vacuum_step_hafnia_less_silica_eV": -0.903, "slab_gap_eV": 4.397, "highest_filled_state_shares": {"O": 0.95, "Si": 0.0, "Hf": 0.05, "Ra": 0.0, "Dy": 0.0}, "lowest_empty_state_shares": {"O": 0.58, "Si": 0.05, "Hf": 0.19, "Ra": 0.1, "Dy": 0.08}, "threshold_shift_V": -1.052, "largest_force_left_eV_per_angstrom": 0.075, "dopants": {"Dy": {"effective_coordination_number": 4.83, "oxygen_bond_angstrom": 2.248, "share_of_its_oxygens_on_Si": 0.6, "share_of_its_oxygens_on_Hf": 0.7}, "Ra": {"effective_coordination_number": 5.25, "oxygen_bond_angstrom": 2.766, "share_of_its_oxygens_on_Si": 0.5, "share_of_its_oxygens_on_Hf": 0.7}}, "Si_O_Si_bridges": 44, "oxygens_on_one_Si": 8, "O_O_bonds": 0}, "structure_from_the_learned_potentials": {"cell_angstrom": [10.5, 10.5, 28.0], "elements": "O O O O O Si O Si O O O O Si O Si O Si O Si O O O O Si O Si Si Si O Si O O O Si O Si Si O Si Si O O Si O O Si O Si O O O O O O O Si Si O O O O Si O O O O O O Si O O Si O O O O Hf O Hf Hf Hf Hf O O O O O O O Hf O O O O O O Hf O Hf Hf O O O O O O Hf O O O O Hf O Hf O O O Hf O Hf O O O O Hf O O O O O Hf Hf Hf O O Hf Hf O O Hf O Hf Hf Hf O Ra Ra O Dy O O O Dy", "tags": "111010001010100110011111111010010001111111010010001100111010000001000010112111222221212221211121221211112122112121212222221122122212111112112112111111111", "positions_angstrom": [[5.103, 1.027, 10.609], [2.274, 7.803, 10.126], [4.174, 5.218, 12.686], [7.817, 4.798, 8.164], [1.699, 2.876, 12.759], [1.522, 1.25, 6.413], [5.402, 3.393, 7.907], [4.64, 0.647, 6.544], [5.951, 2.947, 18.726], [2.52, 8.545, 5.593], [4.064, 4.469, 9.995], [1.077, 5.396, 6.894], [4.825, 10.384, 9.515], [9.558, 6.74, 8.125], [8.636, 4.002, 7.008], [9.59, 0.866, 9.447], [4.255, 5.252, 14.332], [3.071, 0.876, 6.299], [10.462, 2.067, 8.767], [6.544, 8.432, 12.028], [2.068, 8.559, 12.82], [7.645, 7.066, 9.704], [4.302, 1.76, 13.043], [9.708, 5.677, 11.81], [2.188, 2.913, 18.631], [1.343, 8.162, 11.437], [4.269, 2.216, 14.622], [1.106, 8.886, 6.311], [8.405, 6.176, 12.557], [4.436, 5.568, 5.912], [0.708, 10.421, 5.85], [0.569, 2.891, 10.093], [4.964, 9.688, 5.911], [10.241, 6.297, 6.706], [1.336, 2.779, 5.808], [7.385, 9.827, 12.484], [4.953, 4.83, 11.318], [8.505, 9.95, 11.345], [5.497, 1.809, 11.948], [9.861, 0.188, 10.905], [10.23, 4.227, 12.441], [9.409, 5.16, 10.291], [2.011, 4.146, 6.44], [0.47, 9.508, 10.975], [1.316, 8.785, 7.937], [4.153, 4.334, 8.392], [3.224, 10.096, 9.583], [5.995, 3.208, 6.383], [0.04, 7.7, 5.928], [4.352, 5.691, 7.533], [0.351, 6.866, 11.751], [7.892, 9.326, 13.921], [7.597, 3.036, 6.277], [9.241, 5.176, 6.038], [5.673, 8.969, 9.755], [0.479, 2.858, 11.741], [6.384, 7.668, 10.527], [9.753, 3.099, 7.749], [4.758, 3.757, 14.753], [5.626, 4.54, 5.518], [3.855, 8.33, 7.832], [4.02, 8.399, 6.202], [4.667, 7.1, 5.466], [5.421, 1.825, 5.779], [1.115, 1.322, 7.958], [5.613, 6.274, 10.909], [2.792, 3.655, 7.793], [5.012, 0.698, 8.129], [2.661, 8.774, 8.854], [3.067, 4.83, 5.398], [5.804, 3.412, 11.631], [8.626, 5.834, 9.094], [5.343, 1.212, 15.3], [7.695, 0.16, 16.961], [2.285, 1.908, 22.6], [9.4, 6.918, 15.093], [3.944, 9.258, 18.409], [5.724, 0.157, 18.753], [7.535, 8.306, 22.174], [2.283, 5.719, 21.078], [0.535, 8.307, 22.176], [0.535, 3.055, 22.176], [7.535, 6.833, 20.786], [0.446, 0.131, 16.903], [0.534, 9.557, 20.591], [7.696, 2.671, 16.894], [0.535, 1.584, 20.786], [5.786, 7.161, 22.6], [0.535, 4.307, 20.593], [5.741, 6.603, 17.25], [9.283, 9.6, 22.547], [5.382, 6.356, 14.837], [2.303, 8.088, 18.73], [2.724, 5.519, 14.863], [9.284, 1.908, 22.599], [9.337, 0.182, 18.962], [4.035, 8.306, 22.177], [7.534, 1.583, 20.785], [6.029, 1.512, 17.214], [5.784, 5.719, 21.078], [4.117, 2.293, 17.292], [2.2, 5.442, 18.932], [5.726, 8.13, 18.631], [9.344, 5.452, 18.865], [2.284, 7.159, 22.602], [7.332, 7.904, 16.664], [5.784, 0.47, 21.075], [9.284, 7.159, 22.601], [10.172, 1.408, 11.969], [0.708, 7.884, 16.838], [4.032, 4.305, 20.594], [0.568, 9.258, 18.463], [7.534, 9.556, 20.59], [2.323, 6.577, 17.256], [4.033, 9.556, 20.592], [3.425, 10.272, 16.739], [2.282, 9.601, 22.55], [2.284, 0.47, 21.076], [0.535, 6.834, 20.787], [9.285, 0.471, 21.074], [5.784, 1.91, 22.6], [5.784, 4.351, 22.552], [7.548, 5.441, 16.927], [9.368, 2.902, 18.772], [7.534, 3.055, 22.176], [4.035, 1.583, 20.787], [0.593, 5.316, 16.811], [4.034, 6.832, 20.79], [7.532, 4.306, 20.593], [2.282, 4.35, 22.553], [7.618, 4.109, 18.463], [9.285, 5.72, 21.077], [7.472, 9.233, 18.374], [4.06, 5.266, 17.135], [5.862, 5.446, 18.944], [2.253, 1.417, 17.186], [4.093, 3.887, 18.558], [9.284, 4.349, 22.549], [9.251, 8.187, 18.462], [9.317, 1.453, 17.383], [5.785, 9.601, 22.549], [0.535, 4.077, 18.453], [9.311, 6.678, 17.061], [4.035, 3.055, 22.177], [6.639, 0.783, 12.57], [4.139, 9.165, 14.441], [0.044, 9.194, 14.536], [0.463, 2.665, 16.634], [1.298, 3.826, 14.681], [2.231, 0.183, 18.929], [3.993, 7.77, 16.8], [2.705, 2.086, 15.146], [7.498, 7.114, 14.213]]}, "structure_after_r2SCAN": {"cell_angstrom": [10.5, 10.5, 28.0], "elements": "O O O O O Si O Si O O O O Si O Si O Si O Si O O O O Si O Si Si Si O Si O O O Si O Si Si O Si Si O O Si O O Si O Si O O O O O O O Si Si O O O O Si O O O O O O Si O O Si O O O O Hf O Hf Hf Hf Hf O O O O O O O Hf O O O O O O Hf O Hf Hf O O O O O O Hf O O O O Hf O Hf O O O Hf O Hf O O O O Hf O O O O O Hf Hf Hf O O Hf Hf O O Hf O Hf Hf Hf O Ra Ra O Dy O O O Dy", "tags": "111010001010100110011111111010010001111111010010001100111010000001000010112111222221212221211121221211112122112121212222221122122212111112112112111111111", "positions_angstrom": [[5.232, 0.956, 10.559], [2.285, 7.732, 10.055], [4.234, 5.076, 12.638], [7.817, 4.798, 8.164], [1.697, 2.685, 12.704], [1.522, 1.25, 6.413], [5.402, 3.393, 7.907], [4.64, 0.647, 6.544], [6.165, 2.708, 18.486], [2.52, 8.545, 5.593], [4.078, 4.44, 9.987], [1.077, 5.396, 6.894], [4.854, 10.34, 9.487], [9.558, 6.74, 8.125], [8.636, 4.002, 7.008], [9.598, 0.83, 9.383], [4.408, 5.11, 14.272], [3.071, 0.876, 6.299], [10.462, 2.067, 8.767], [6.519, 8.442, 11.989], [2.172, 8.44, 12.691], [7.66, 7.05, 9.708], [4.403, 1.722, 12.893], [9.734, 5.59, 11.754], [2.375, 2.682, 18.398], [1.361, 8.072, 11.364], [4.431, 2.098, 14.488], [1.106, 8.886, 6.311], [8.38, 6.059, 12.421], [4.436, 5.568, 5.912], [0.708, 10.421, 5.85], [0.576, 2.849, 10.082], [4.964, 9.688, 5.911], [10.241, 6.297, 6.706], [1.336, 2.779, 5.808], [7.461, 9.796, 12.388], [5.024, 4.774, 11.269], [8.489, 9.839, 11.16], [5.639, 1.786, 11.858], [9.86, 0.105, 10.818], [10.273, 4.151, 12.39], [9.456, 5.104, 10.222], [2.011, 4.146, 6.44], [0.484, 9.437, 10.938], [1.316, 8.785, 7.937], [4.153, 4.334, 8.392], [3.248, 10.072, 9.607], [5.995, 3.208, 6.383], [0.04, 7.7, 5.928], [4.352, 5.691, 7.533], [0.351, 6.805, 11.704], [8.042, 9.261, 13.775], [7.597, 3.036, 6.277], [9.241, 5.176, 6.038], [5.678, 8.913, 9.691], [0.465, 2.751, 11.718], [6.384, 7.646, 10.505], [9.753, 3.099, 7.749], [4.961, 3.624, 14.65], [5.626, 4.54, 5.518], [3.855, 8.33, 7.832], [4.02, 8.399, 6.202], [4.667, 7.1, 5.466], [5.421, 1.825, 5.779], [1.115, 1.322, 7.958], [5.614, 6.257, 10.884], [2.792, 3.655, 7.793], [5.012, 0.698, 8.129], [2.661, 8.774, 8.854], [3.067, 4.83, 5.398], [5.935, 3.383, 11.51], [8.626, 5.834, 9.094], [5.506, 1.047, 15.081], [7.889, -0.061, 16.734], [2.488, 1.646, 22.35], [9.555, 6.742, 14.864], [4.136, 9.026, 18.157], [5.923, -0.084, 18.506], [7.737, 8.044, 21.922], [2.486, 5.458, 20.827], [0.737, 8.045, 21.925], [0.737, 2.793, 21.925], [7.738, 6.571, 20.534], [0.65, -0.081, 16.688], [0.736, 9.295, 20.34], [7.903, 2.458, 16.65], [0.738, 1.322, 20.535], [5.988, 6.899, 22.349], [0.738, 4.045, 20.342], [5.931, 6.39, 17.035], [9.485, 9.338, 22.296], [5.546, 6.216, 14.697], [2.497, 7.856, 18.497], [2.875, 5.378, 14.806], [9.486, 1.646, 22.348], [9.528, -0.066, 18.722], [4.238, 8.044, 21.926], [7.736, 1.321, 20.534], [6.237, 1.288, 16.983], [5.986, 5.457, 20.827], [4.321, 2.051, 17.105], [2.383, 5.201, 18.67], [5.926, 7.891, 18.425], [9.546, 5.214, 18.618], [2.487, 6.897, 22.351], [7.503, 7.709, 16.439], [5.986, 0.208, 20.824], [9.487, 6.897, 22.35], [10.114, 1.316, 11.906], [0.903, 7.653, 16.609], [4.235, 4.043, 20.344], [0.769, 9.016, 18.217], [7.736, 9.294, 20.339], [2.523, 6.358, 17.006], [4.235, 9.294, 20.341], [3.623, 10.07, 16.497], [2.484, 9.339, 22.299], [2.486, 0.208, 20.825], [0.737, 6.572, 20.536], [9.487, 0.209, 20.824], [5.987, 1.648, 22.349], [5.986, 4.089, 22.301], [7.745, 5.236, 16.681], [9.553, 2.661, 18.565], [7.737, 2.793, 21.925], [4.237, 1.321, 20.536], [0.76, 5.082, 16.557], [4.236, 6.57, 20.538], [7.735, 4.044, 20.342], [2.484, 4.088, 22.302], [7.812, 3.886, 18.205], [9.487, 5.458, 20.826], [7.663, 9.002, 18.138], [4.277, 5.038, 16.919], [6.072, 5.195, 18.704], [2.449, 1.191, 16.977], [4.297, 3.648, 18.321], [9.486, 4.087, 22.298], [9.445, 7.956, 18.208], [9.505, 1.231, 17.174], [5.987, 9.339, 22.298], [0.719, 3.843, 18.221], [9.524, 6.454, 16.811], [4.237, 2.793, 21.926], [6.801, 0.792, 12.488], [4.303, 9.007, 14.169], [0.195, 9.097, 14.353], [0.622, 2.455, 16.428], [1.39, 3.691, 14.614], [2.438, -0.059, 18.694], [4.185, 7.558, 16.592], [2.875, 2.008, 15.012], [7.619, 7.065, 14.116]]}, "notes_on_the_results": {"known_limit": "Where our DFT code holds a lanthanide's 4f shell in the core, it uses pslibrary's PAW files with an added f projector. That projector was set by agreement with VASP, so a repeat in VASP isn't wholly independent. "}, "run_times": ["melt and quench of 2 cells with the learned potential PET-MAD, 64 runs (153 atoms): 2,595 to 5,361 s each on 4 vCPUs (AMD EPYC, Intel Xeon).", "r²SCAN relaxation in our DFT code, 128 runs (153 atoms): 208 to 2,687 s each on 16 vCPUs (AMD EPYC, Intel Xeon).", "HSE06 single point in our DFT code, 4 runs (153 atoms): 413 to 945 s each on 16 vCPUs (AMD EPYC, Intel Xeon)."]}